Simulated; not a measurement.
{"formula": "MgO", "space_group": "Fm-3m", "property": "the elastic constants, and the bulk, shear and Young's moduli", "method": {"name": "small strains, starting from the crystal as relaxed in BEEF-vdW", "program": "VASP 6.6.1", "run_in": "BEEF-vdW", "as_run": ["VASP strained the relaxed crystal, in BEEF-vdW."], "in_general": "The cell is strained slightly along each independent direction, its atoms are relaxed, and the elastic constants are read from the stresses, in the ground state's own method and magnetic order. The moduli are Hill's means for a dense polycrystal at 0 K. They say how a perfect crystal gives at first, and nothing of when it yields or breaks. Our DFT code, VASP or ABINIT gives the forces and stresses, and our own scripts fit the constants to them. Outside our DFT code they also relax the atoms, and they correct VASP's stress for its cutoff."}, "notes": ["VASP strained the relaxed crystal, in BEEF-vdW."], "structure": {"cell": {"a": 4.275}, "sites": [["Mg", "4a", 0, 0, 0], ["O", "4b", 0.5, 0.5, 0.5]], "relaxed_in": "BEEF-vdW", "starting_structure": "a measured one from the Crystallography Open Database"}, "values": {"bulk_modulus_in_GPa": 148, "shear_modulus_in_GPa": 118, "Young's_modulus_in_GPa": 279}, "notes_on_the_results": {"notes": ["Elastic constants in GPa (atoms relaxed under strains of about 1%): C₁₁ = 264, C₁₂ = 89.9, C₄₄ = 144.", "A polycrystal, by Hill's mean: bulk modulus 148 GPa, shear modulus 118 GPa, Young's modulus 279 GPa, Poisson's ratio 0.19."]}, "run_times": {"this_calculation": ["The learned potential PET-OMat, finite-difference Hessian to precondition DFT's relaxation, 2 runs (2 atoms): 1 s each on 4 vCPUs (AMD EPYC).", "VASP, BEEF-vdW relaxation in a fixed cell for the elastic constants, 2 runs (2 atoms, 10×10×10 k-mesh, 1 step): 19 to 20 s each on 16 vCPUs.", "Together these used 11 vCPU-minutes."]}}